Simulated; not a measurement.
{"formula": "SrZn2As2", "space_group": "I4/mmm", "property": "relaxed structure and formation energy", "method": {"name": "r²SCAN", "program": "dft", "known_error": "On compounds other than oxides and halides in our tests, it missed measured formation enthalpies by 0.06 eV per atom and volumes by 1.6% on average. Its competing phases and elements may have used any of our builds. Put on one zero, their energies agreed within 0.13 meV per atom in nine of ten, but about one magnetic run in fifty ended in another state."}, "notes": ["A learned potential took the relaxation's first steps, and DFT finished it. No distortion of lower symmetry was looked for, except any that an order of spins or orbitals brings, so the crystal may be unstable against one.", "The hull is built from a list of measured and predicted phases of these elements, in the same method. Most of those were relaxed by a learned potential and then loosely by DFT, which in a few left the potential's cell as it was.", "The formation energy is relative to fcc Sr (ferromagnetic in r²SCAN, unlike the real metal; the moments lower that metal by about 8 meV per Sr atom), hcp Zn and black As (not its usual form)."], "caution": "Some of these results are doubtful; see the notes after them.", "values": {"formation_energy_eV_per_atom": -0.737, "energy_above_hull_meV_per_atom": 78, "cohesive_energy_eV_per_atom": 2.83, "band_gap_eV": 0.42, "gap_is_direct": false, "least_direct_gap_eV": 0.85, "density_g_per_cm3": 5.62, "volume_Å3_per_atom": 21.74, "magnetic_order": "none", "dimensions_of_bonding": 3, "is_polar": false, "nearest_neighbours_Å": {"Zn–As": 2.55, "Sr–As": 3.36}, "neighbours": {"Sr": "8 As at 3.36 Å [SrAs₈ cube]", "Zn": "4 As at 2.55 Å and 4 Zn at 2.85 Å [ZnAs₄ tetrahedron, angles 104 to 112°]", "As": "4 Zn at 2.55 Å and 4 Sr at 3.36 Å"}, "shortest_distances_of_other_pairs_Å": {"Sr–Zn": 3.91}, "lowest_mixture_of_other_formulas": [{"formula": "Sr2Zn2As3", "space_group": "C2/m", "share_of_atoms": 0.688, "formation_energy_eV_per_atom": -0.954, "structure_is_from": "the Materials Project"}, {"formula": "Zn3As2", "space_group": "I4_1/acd", "share_of_atoms": 0.263, "formation_energy_eV_per_atom": -0.221, "structure_is_from": "the Materials Project"}, {"formula": "Sr4Zn51", "space_group": "R-3", "share_of_atoms": 0.049, "formation_energy_eV_per_atom": -0.219, "structure_is_from": "the Materials Project"}], "energy_above_that_mixture_meV_per_atom": -12}, "structure": {"cell": {"a": 4.029, "c": 13.391}, "sites": [["Sr", "2a", 0, 0, 0], ["Zn", "4d", 0, 0.5, 0.25], ["As", "4e", 0, 0, 0.3671]], "relaxed_in": "r²SCAN", "before_relaxation": {"source": "a calculated one from the Open Quantum Materials Database", "space_group": "I4/mmm", "cell": {"a": 4.063, "c": 13.267}, "sites": [["Sr", "2a", 0, 0, 0], ["Zn", "4d", 0, 0.5, 0.25], ["As", "4e", 0, 0, 0.371]]}}, "notes_on_the_results": {"notes": ["With a gap as narrow as this crystal's, r²SCAN can put the wrong valley lowest, as it does in Ge.", "Through its 8 As, Sr shares faces with 4 Sr, edges with 4 Sr and 8 Zn, and corners with 16 Zn. Through its 4 As, Zn shares edges with 4 Sr and 4 Zn, and corners with 8 Sr and 4 Zn (Zn–As–Zn 104°).", "The crystal lies 78 meV per atom above another structure of this formula, one from the Materials Project in space group P-3m1. That structure has a formation energy of −0.815 eV per atom and 22.4 Å³ per atom, and is listed with 5 atoms in its primitive cell. On its own mesh of k-points, that structure's gap is 0.7 eV in r²SCAN (a full calculation, which looks between those k-points, may find it up to 1 eV narrower, or closed). The Materials Project or the COD lists a sample in that space group.", "No moments survive from a start with parallel spins.", "The band gap is indirect, from Γ to the zone-boundary point k = (0, 0, 1). The least direct gap lies at the zone-boundary point k = (0, 0, 1). Here k is in the reciprocal axes of the conventional cell.", "In r²SCAN, a gap as narrow as this crystal's is often half the real one, or less."]}, "run_times": {"relaxation_and_ground_state": ["The learned potential PET-MAD, first guess at the structure, which DFT may not use (5 atoms): 11 s on 4 vCPUs (Intel Xeon).", "r²SCAN single point, 3 runs (5 atoms): from 6 s (100 k-points, spin-polarised) to 9 s (512 k-points) on 4 vCPUs (AMD EPYC), summing to 22 s.", "r²SCAN relaxation (5 atoms, 147 k-points, 5 steps): 8 s on 4 vCPUs (AMD EPYC).", "r²SCAN single point with band energies, 2 runs (5 atoms, 243 k-points): 5 s (bands at 12 k-points) and 12 s (bands at 127 k-points) on 4 vCPUs.", "Together these used 3.9 vCPU-minutes."]}}